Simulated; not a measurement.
{"formula": "CdS", "space_group": "F-43m", "property": "relaxed structure and ground state", "method": {"name": "vdW-DF2", "program": "VASP 6.6.1", "in_general": "The crystal is relaxed with density functional theory in VASP, a plane-wave PAW code, using vdW-DF2, a nonlocal van der Waals functional, with spin. DFT starts from a learned potential's guess (PET-MAD or PET-OMat) where that lies near the starting structure, and from the starting structure too where the guess goes far. A few collinear magnetic orders are tried wherever a moment survives, and the relaxation keeps the starting symmetry unless such an order lowers it. All this is at 0 K, for perfectly ordered crystals, without zero-point energy, spin–orbit coupling or a Hubbard U. VASP gives the energies, forces and stresses, and our own optimiser moves the atoms and the cell, with the stress corrected for the finite cutoff."}, "structure": {"cell": {"a": 6.068}, "sites": [["Cd", "4a", 0, 0, 0], ["S", "4c", 0.25, 0.25, 0.25]], "relaxed_in": "vdW-DF2", "starting_structure": "a measured one from the Crystallography Open Database", "before_relaxation": {"space_group": "F-43m", "cell": {"a": 5.81}, "sites": [["Cd", "4a", 0, 0, 0], ["S", "4c", 0.25, 0.25, 0.25]]}}, "values": {"volume_Å3_per_atom": 27.92, "density_g_per_cm3": 4.3, "formation_energy_eV_per_atom": -0.708, "band_gap_eV": 0.65, "least_direct_gap_eV": 0.65, "magnetic_order": "none"}, "measured": ["Measured at an unlisted temperature: a = 5.810 Å (Angewandte Chemie (German Edition) 46, 538, 1933; COD 1011251). Cells that old were often given in kX units, and so may be 0.2% too short. The relaxed volume is 13.9% larger."], "notes_on_the_results": {"notes": ["Relaxed CdS: space group F-43m, 2 atoms in the primitive cell, 27.92 Å³ per atom, 4.30 g/cm³", "Neighbours: Cd has 4 S at 2.63 Å [CdS₄ tetrahedron]. S has 4 Cd at 2.63 Å.", "Formation energy: −0.708 eV per atom, from hcp Cd (space group P6_3/mmc) and orthorhombic S₈ (space group Fddd).", "Magnetism: no moments survive from a start with parallel spins.", "Band gap (vdW-DF2): 0.65 eV, direct, at Γ."]}, "run_times": {"this_calculation": ["VASP, vdW-DF2 single point, 3 runs (2 atoms): from 10 s (5×5×5 k-mesh, spin-polarised, light settings) to 18 s (1,024 k-points) on 16 vCPUs, summing to 38 s.", "The learned potential PET-OMat, finite-difference Hessian to precondition DFT's relaxation (2 atoms): 7 s on 4 vCPUs (AMD EPYC).", "VASP, vdW-DF2 relaxation (2 atoms, 6×6×6 k-mesh, 3 steps): 32 s on 16 vCPUs (Intel Xeon).", "VASP, vdW-DF2 single point with band energies (2 atoms, 7×7×7 k-mesh, bands at 85 k-points): 27 s on 16 vCPUs (Intel Xeon).", "Together these used 26 vCPU-minutes."]}}